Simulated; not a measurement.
{"material": "Ge/Si₀.₅Ge₀.₅ on Ge(001)", "family": "junctions of silicon, germanium and tin", "design": {"substrate": "Ge", "face": "001", "first": "Ge", "second": "Si0.5Ge0.5"}, "junction": "Ge/Si₀.₅Ge₀.₅ on Ge(001)", "substrate": "Ge", "face": "001", "method": "VASP. Each layer is strained to the substrate's lattice and relaxed in r²SCAN+rVV10. Its band edges are HSE06's, plus the shift that spin–orbit coupling gives the valence edge in r²SCAN. A superlattice of the two, relaxed in r²SCAN, lines them up. An alloy's conduction edge is the centre of its lowest unfolded valley. Its valence edge comes from the centre of its cell's three top levels, split again by the standard three-band formula, with its parents' calculated splitting under this strain and the cell's own strength of spin–orbit coupling.", "check_against_measurements": {"summary": "Against 19 measured junctions on (001), the barrier for holes missed by 0.10 eV on average, which passed narrowly. Most were measured by only one laboratory each, 17 have pure silicon as one side, and only three differ in tin, by up to 10%. The four barriers for electrons all join silicon to alloys with at most 35% germanium, so those in germanium-rich or tin alloys are unchecked, as are junctions of germanium with its tin alloys, the (110) face and the gaps.", "properties": {"barrier for holes": {"bar": "met", "least_change_taken_as_resolved": "0.2 eV"}, "barrier for electrons": {"bar": "missed, with only four measured junctions against the six needed, though those were 0.05 eV off on average", "least_change_taken_as_resolved": "0.2 eV"}}}, "limits": "The atoms are at rest and the interfaces abrupt. Each layer is taken as coherent and uniform, whether or not it could be grown so. This method's gaps are mostly too small, by up to about 0.3 eV in cubic III–V compounds, 0.5 in cubic II–VI ones and 0.9 in ZnO, so it can close a narrow gap that is really open. Against the centre of the top levels in cells of 256 atoms, in r²SCAN without spin–orbit coupling, an alloy's valence edge was mostly within 0.04 eV, but up to 0.12 too low in alloys of very unlike anions, whose highest, partly localised level lay up to 0.18 above it. The small cell also mixes the valleys, so the conduction edge can lie 0.3 eV above the cell's lowest level, and is then uncertain by about 0.1.", "definition": "A barrier is the step in energy that a carrier meets in passing from the first layer into the second, as the mean of the superlattice's two interfaces. For electrons it is the second layer's conduction edge less the first's, and for holes the first layer's valence edge less the second's.", "barriers_eV": {"HSE06": {"electrons": -0.338, "holes": 0.213}, "HSE06 with spin–orbit coupling": {"electrons": -0.338, "holes": 0.29}}, "alignment_as_calculated": "of type II, with electrons in the second layer and holes in the first, whose edges lie 0.38 eV apart", "first_layer": {"material": "Ge", "cell": "four atoms", "unstrained_a_by_Vegards_law_A": 5.65, "mean_strain_in_plane_percent": 0.0, "strain_along_growth_axis_percent": 0.0, "mean_tensile_stress_in_plane_GPa": -0.0, "mean_bond_lengths_A": {"Ge–Ge": 2.447}, "band_gap_eV": {"HSE06": 0.812, "HSE06 with spin–orbit coupling": 0.716}, "HSE06_valleys_above_conduction_edge_eV": {"L": [-0.0, -0.0, 0.0, 0.0], "Γ": [0.09], "Δ": [0.24, 0.24, 0.24], "X": [0.44, 0.44, 0.44]}, "r2SCAN_splitting_of_top_two_valence_bands_eV": 0.0, "structure_before_relaxing": {"cell_A": [[3.995, 0.0, 0.0], [0.0, 3.995, 0.0], [0.0, 0.0, 5.65]], "symbols": ["Ge", "Ge", "Ge", "Ge"], "positions_A": [[0.0, 0.0, 0.706], [1.998, 0.0, 2.119], [1.998, 1.998, 3.531], [0.0, 1.998, 4.944]]}, "structure_after_relaxing": {"cell_A": [[3.995, 0.0, 0.0], [0.0, 3.995, 0.0], [0.0, 0.0, 5.65]], "symbols": ["Ge", "Ge", "Ge", "Ge"], "positions_A": [[0.0, 0.0, 0.706], [1.998, 0.0, 2.119], [1.998, 1.998, 3.531], [0.0, 1.998, 4.944]]}}, "second_layer": {"material": "Si0.5Ge0.5", "cell": "one special quasirandom structure of 32 atoms", "unstrained_a_by_Vegards_law_A": 5.541, "mean_strain_in_plane_percent": 1.97, "strain_along_growth_axis_percent": -1.7, "mean_tensile_stress_in_plane_GPa": 3.3, "mean_bond_lengths_A": {"Ge–Ge": 2.46, "Si–Ge": 2.417, "Si–Si": 2.378}, "band_gap_eV": {"HSE06": 0.687, "HSE06 with spin–orbit coupling": 0.668}, "HSE06_valleys_above_conduction_edge_eV": {"Δ": [0.37, 0.37, 0.0], "X": [0.49, 0.49, 0.16], "L": [0.5, 0.5, 0.49, 0.49], "Γ": [1.38]}, "splitting_of_top_two_valence_bands_from_its_parents_under_this_strain_eV": 0.217, "small_cells_own_highest_level_above_the_valence_edge_eV": -0.006, "structure_before_relaxing": {"cell_A": [[7.99, 0.0, 0.0], [0.0, 7.99, 0.0], [0.0, 0.0, 10.881]], "symbols": ["Ge", "Si", "Ge", "Ge", "Ge", "Ge", "Si", "Ge", "Si", "Si", "Si", "Ge", "Si", "Ge", "Ge", "Ge", "Ge", "Si", "Si", "Si", "Ge", "Ge", "Ge", "Si", "Si", "Si", "Ge", "Si", "Si", "Ge", "Si", "Si"], "positions_A": [[0.0, 0.0, 0.68], [1.998, 0.0, 2.04], [1.998, 1.998, 3.4], [0.0, 1.998, 4.76], [0.0, 0.0, 6.121], [1.998, 0.0, 7.481], [1.998, 1.998, 8.841], [0.0, 1.998, 10.201], [0.0, 3.995, 0.68], [1.998, 3.995, 2.04], [1.998, 5.993, 3.4], [0.0, 5.993, 4.76], [0.0, 3.995, 6.121], [1.998, 3.995, 7.481], [1.998, 5.993, 8.841], [0.0, 5.993, 10.201], [3.995, 0.0, 0.68], [5.993, 0.0, 2.04], [5.993, 1.998, 3.4], [3.995, 1.998, 4.76], [3.995, 0.0, 6.121], [5.993, 0.0, 7.481], [5.993, 1.998, 8.841], [3.995, 1.998, 10.201], [3.995, 3.995, 0.68], [5.993, 3.995, 2.04], [5.993, 5.993, 3.4], [3.995, 5.993, 4.76], [3.995, 3.995, 6.121], [5.993, 3.995, 7.481], [5.993, 5.993, 8.841], [3.995, 5.993, 10.201]]}, "structure_after_relaxing": {"cell_A": [[7.99, 0.0, 0.0], [0.0, 7.99, 0.0], [0.0, 0.0, 10.894]], "symbols": ["Ge", "Si", "Ge", "Ge", "Ge", "Ge", "Si", "Ge", "Si", "Si", "Si", "Ge", "Si", "Ge", "Ge", "Ge", "Ge", "Si", "Si", "Si", "Ge", "Ge", "Ge", "Si", "Si", "Si", "Ge", "Si", "Si", "Ge", "Si", "Si"], "positions_A": [[0.0, 0.0, 0.74], [2.014, -0.028, 2.07], [2.028, 2.013, 3.378], [-0.031, 2.029, 4.745], [0.0, -0.0, 6.132], [2.016, 0.031, 7.519], [2.029, 2.015, 8.878], [0.031, 2.028, 10.237], [-0.0, 3.995, 0.733], [2.012, 4.024, 2.015], [2.029, 5.978, 3.378], [0.031, 5.961, 4.745], [0.0, 3.995, 6.128], [2.013, 3.964, 7.46], [2.028, 5.976, 8.878], [-0.031, 5.962, 10.237], [3.995, -0.0, 0.68], [5.976, 0.028, 2.07], [5.962, 2.013, 3.378], [4.023, 2.028, 4.743], [3.995, -0.0, 6.072], [5.975, -0.031, 7.519], [5.962, 2.015, 8.878], [3.966, 2.028, 10.234], [3.995, 3.995, 0.679], [5.978, 3.966, 2.015], [5.962, 5.977, 3.378], [3.967, 5.962, 4.743], [3.995, 3.995, 6.073], [5.977, 4.026, 7.46], [5.962, 5.976, 8.878], [4.024, 5.962, 10.234]]}}, "superlattice_before_relaxing": {"cell_A": [[7.99, 0.0, 0.0], [0.0, 7.99, 0.0], [0.0, 0.0, 33.291]], "symbols": ["Ge", "Ge", "Ge", "Ge", "Ge", "Ge", "Ge", "Ge", "Ge", "Ge", "Ge", "Ge", "Ge", "Ge", "Ge", "Ge", "Ge", "Ge", "Ge", "Ge", "Ge", "Ge", "Ge", "Ge", "Ge", "Ge", "Ge", "Ge", "Ge", "Ge", "Ge", "Ge", "Ge", "Ge", "Ge", "Ge", "Ge", "Ge", "Ge", "Ge", "Ge", "Ge", "Ge", "Ge", "Ge", "Ge", "Ge", "Ge", "Ge", "Si", "Ge", "Ge", "Ge", "Ge", "Si", "Ge", "Si", "Si", "Si", "Ge", "Si", "Ge", "Ge", "Ge", "Ge", "Si", "Si", "Si", "Ge", "Ge", "Ge", "Si", "Si", "Si", "Ge", "Si", "Si", "Ge", "Si", "Si", "Ge", "Si", "Ge", "Ge", "Si", "Si", "Si", "Ge", "Ge", "Si", "Si", "Si", "Si", "Si", "Ge", "Si"], "positions_A": [[7.99, 7.99, 0.706], [1.998, 7.99, 2.119], [1.998, 1.998, 3.531], [7.99, 1.998, 4.944], [7.99, 7.99, 6.356], [1.998, 7.99, 7.769], [1.998, 1.998, 9.181], [7.99, 1.998, 10.594], [7.99, 7.99, 12.006], [1.998, 7.99, 13.419], [1.998, 1.998, 14.831], [7.99, 1.998, 16.244], [7.99, 3.995, 0.706], [1.998, 3.995, 2.119], [1.998, 5.993, 3.531], [7.99, 5.993, 4.944], [7.99, 3.995, 6.356], [1.998, 3.995, 7.769], [1.998, 5.993, 9.181], [7.99, 5.993, 10.594], [7.99, 3.995, 12.006], [1.998, 3.995, 13.419], [1.998, 5.993, 14.831], [7.99, 5.993, 16.244], [3.995, 7.99, 0.706], [5.993, 7.99, 2.119], [5.993, 1.998, 3.531], [3.995, 1.998, 4.944], [3.995, 7.99, 6.356], [5.993, 7.99, 7.769], [5.993, 1.998, 9.181], [3.995, 1.998, 10.594], [3.995, 7.99, 12.006], [5.993, 7.99, 13.419], [5.993, 1.998, 14.831], [3.995, 1.998, 16.244], [3.995, 3.995, 0.706], [5.993, 3.995, 2.119], [5.993, 5.993, 3.531], [3.995, 5.993, 4.944], [3.995, 3.995, 6.356], [5.993, 3.995, 7.769], [5.993, 5.993, 9.181], [3.995, 5.993, 10.594], [3.995, 3.995, 12.006], [5.993, 3.995, 13.419], [5.993, 5.993, 14.831], [3.995, 5.993, 16.244], [0.0, 0.0, 17.69], [2.014, 7.962, 19.02], [2.028, 2.013, 20.328], [7.959, 2.029, 21.695], [0.0, 7.99, 23.082], [2.016, 0.031, 24.469], [2.029, 2.015, 25.828], [0.031, 2.028, 27.187], [0.0, 3.995, 17.683], [2.012, 4.024, 18.965], [2.029, 5.978, 20.328], [0.031, 5.961, 21.695], [0.0, 3.995, 23.078], [2.013, 3.964, 24.41], [2.028, 5.976, 25.828], [7.959, 5.962, 27.187], [3.995, 7.99, 17.63], [5.976, 0.028, 19.02], [5.962, 2.013, 20.328], [4.023, 2.028, 21.693], [3.995, 0.0, 23.022], [5.975, 7.96, 24.469], [5.962, 2.015, 25.828], [3.966, 2.028, 27.184], [3.995, 3.995, 17.629], [5.978, 3.966, 18.965], [5.962, 5.977, 20.328], [3.967, 5.962, 21.693], [3.995, 3.995, 23.023], [5.977, 4.026, 24.41], [5.962, 5.976, 25.828], [4.024, 5.962, 27.184], [0.0, 0.0, 28.584], [2.014, 7.962, 29.914], [2.028, 2.013, 31.222], [7.959, 2.029, 32.589], [0.0, 3.995, 28.577], [2.012, 4.024, 29.86], [2.029, 5.978, 31.222], [0.031, 5.961, 32.589], [3.995, 7.99, 28.524], [5.976, 0.028, 29.914], [5.962, 2.013, 31.222], [4.023, 2.028, 32.587], [3.995, 3.995, 28.523], [5.978, 3.966, 29.86], [5.962, 5.977, 31.222], [3.967, 5.962, 32.587]]}, "superlattice_after_relaxing": {"cell_A": [[7.99, 0.0, 0.0], [0.0, 7.99, 0.0], [0.0, 0.0, 33.291]], "symbols": ["Ge", "Ge", "Ge", "Ge", "Ge", "Ge", "Ge", "Ge", "Ge", "Ge", "Ge", "Ge", "Ge", "Ge", "Ge", "Ge", "Ge", "Ge", "Ge", "Ge", "Ge", "Ge", "Ge", "Ge", "Ge", "Ge", "Ge", "Ge", "Ge", "Ge", "Ge", "Ge", "Ge", "Ge", "Ge", "Ge", "Ge", "Ge", "Ge", "Ge", "Ge", "Ge", "Ge", "Ge", "Ge", "Ge", "Ge", "Ge", "Ge", "Si", "Ge", "Ge", "Ge", "Ge", "Si", "Ge", "Si", "Si", "Si", "Ge", "Si", "Ge", "Ge", "Ge", "Ge", "Si", "Si", "Si", "Ge", "Ge", "Ge", "Si", "Si", "Si", "Ge", "Si", "Si", "Ge", "Si", "Si", "Ge", "Si", "Ge", "Ge", "Si", "Si", "Si", "Ge", "Ge", "Si", "Si", "Si", "Si", "Si", "Ge", "Si"], "positions_A": [[7.99, 7.99, 0.699], [2.007, 7.997, 2.098], [2.004, 1.996, 3.523], [7.988, 1.997, 4.928], [7.99, 7.99, 6.347], [1.996, 7.991, 7.766], [1.997, 1.996, 9.184], [7.991, 1.995, 10.6], [7.99, 7.99, 12.021], [1.995, 7.988, 13.442], [1.994, 2.005, 14.844], [7.996, 2.023, 16.274], [7.99, 3.995, 0.71], [2.008, 3.989, 2.105], [2.004, 5.994, 3.511], [7.993, 5.994, 4.928], [7.99, 3.995, 6.347], [1.996, 3.995, 7.768], [1.997, 5.994, 9.184], [7.99, 5.995, 10.6], [7.99, 3.995, 12.01], [1.995, 3.997, 13.425], [1.995, 5.985, 14.855], [7.984, 5.967, 16.274], [3.995, 7.99, 0.656], [5.983, 7.984, 2.098], [5.986, 1.996, 3.511], [3.998, 1.997, 4.94], [3.995, 7.99, 6.354], [5.994, 7.99, 7.766], [5.993, 1.996, 9.184], [3.995, 1.995, 10.601], [3.995, 7.99, 12.024], [5.995, 7.993, 13.442], [5.996, 2.005, 14.855], [3.989, 2.024, 16.26], [3.995, 3.995, 0.666], [5.983, 4.002, 2.105], [5.986, 5.995, 3.523], [3.993, 5.994, 4.94], [3.995, 3.995, 6.354], [5.994, 3.996, 7.768], [5.993, 5.994, 9.184], [3.996, 5.995, 10.601], [3.995, 3.995, 12.013], [5.995, 3.993, 13.425], [5.996, 5.985, 14.844], [4.002, 5.967, 16.26], [-0.0, -0.0, 17.676], [2.006, 7.967, 19.021], [2.023, 2.014, 20.329], [7.957, 2.03, 21.698], [0.0, 7.99, 23.084], [2.017, 0.031, 24.471], [2.03, 2.017, 25.829], [0.032, 2.031, 27.19], [-0.0, 3.995, 17.658], [2.005, 4.019, 18.959], [2.023, 5.976, 20.32], [0.033, 5.96, 21.698], [0.0, 3.995, 23.079], [2.014, 3.963, 24.408], [2.029, 5.974, 25.829], [7.958, 5.959, 27.19], [3.995, 7.99, 17.657], [5.984, 0.023, 19.021], [5.967, 2.014, 20.32], [4.026, 2.029, 21.684], [3.995, -0.0, 23.018], [5.974, 7.959, 24.471], [5.962, 2.017, 25.829], [3.966, 2.031, 27.186], [3.995, 3.995, 17.641], [5.985, 3.971, 18.959], [5.967, 5.976, 20.329], [3.964, 5.961, 21.684], [3.995, 3.995, 23.017], [5.976, 4.028, 24.408], [5.961, 5.974, 25.829], [4.024, 5.959, 27.186], [0.0, -0.0, 28.582], [2.017, 7.96, 29.907], [2.032, 2.005, 31.218], [7.965, 2.003, 32.581], [0.0, 3.995, 28.587], [2.014, 4.026, 29.87], [2.032, 5.986, 31.228], [0.026, 5.987, 32.581], [3.995, 7.99, 28.519], [5.974, 0.03, 29.907], [5.958, 2.005, 31.228], [4.018, 2.003, 32.592], [3.995, 3.995, 28.529], [5.976, 3.964, 29.87], [5.959, 5.985, 31.218], [3.972, 5.988, 32.592]]}, "run_times": ["r²SCAN+rVV10 relaxation of a strained layer in VASP, 2 runs (4 to 32 atoms): 76 to 1,088 s each on 16 vCPUs (AMD EPYC, Intel Xeon).", "r²SCAN and HSE06 levels of a strained layer in VASP, 2 runs (4 to 32 atoms): 237 to 1,509 s each on 16 vCPUs (AMD EPYC, Intel Xeon).", "r²SCAN levels of a strained layer, without and with spin–orbit coupling, in VASP, 2 runs (4 to 32 atoms): 44 to 474 s each on 16 vCPUs (AMD EPYC).", "r²SCAN relaxation of the superlattice in VASP (96 atoms): 1,412 s on 60 vCPUs (AMD EPYC)."]}